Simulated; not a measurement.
{"formula": "NaOsO3", "space_group": "Pnma", "property": "relaxed structure and ground state", "method": {"name": "PBE", "program": "dft", "in_general": "The crystal is relaxed with density functional theory in a plane-wave PAW code, using PBE, a GGA functional, with spin. DFT starts from a learned potential's guess (PET-MAD or PET-OMat) where that lies near the starting structure, and from the starting structure too where the guess goes far. A few collinear magnetic orders are tried wherever a moment survives, and the relaxation keeps the starting symmetry unless such an order lowers it. All this is at 0 K, for perfectly ordered crystals, without zero-point energy, spin–orbit coupling, a Hubbard U or long-range dispersion forces."}, "structure": {"cell": {"a": 5.42, "b": 7.629, "c": 5.373}, "sites": [["Na", "4c", 0.0324, 0.25, 0.4922], ["Os", "4a", 0, 0, 0], ["O", "4c", 0.4907, 0.25, 0.5789], ["O", "8d", 0.212, 0.5397, 0.7109]], "relaxed_in": "PBE", "starting_structure": "a calculated one from the Materials Project", "before_relaxation": {"space_group": "Pnma", "cell": {"a": 5.4, "b": 7.564, "c": 5.301}, "sites": [["Na", "4c", 0.0426, 0.25, 0.4888], ["Os", "4a", 0, 0, 0], ["O", "4c", 0.4769, 0.25, 0.5874], ["O", "8d", 0.2069, 0.5451, 0.7044]]}}, "values": {"volume_Å3_per_atom": 11.11, "density_g_per_cm3": 7.81, "formation_energy_eV_per_atom": -1.254, "band_gap_eV": 0.13, "least_direct_gap_eV": 0.23, "magnetic_order": "antiferromagnetic", "net_spin_moment_μB_per_formula_unit": 0.0, "largest_atomic_spin_moment_μB": 0.76}, "notes_on_the_results": {"notes": ["Relaxed NaOsO₃: space group Pnma, 20 atoms in the primitive cell, 11.11 Å³ per atom, 7.81 g/cm³", "Neighbours: Na has 9 O at 2.32 to 2.97 Å [1 more O at 3.08 Å]. Os has 6 O (4 at 1.95 and 2 at 1.96 Å) [OsO₆ octahedron]. O1 has 2 Os at 1.95 Å (155° apart) and 3 Na (1 at 2.32, 1 at 2.53 and 1 at 2.97 Å). O2 has 2 Os at 1.95 and 1.96 Å (155° apart) and 3 Na (1 at 2.35, 1 at 2.60 and 1 at 2.69 Å). The shortest Na–Os distance is 3.17 Å, Na–Na 3.76 Å and Os–Os 3.81 Å.", "Formation energy: −1.254 eV per atom, from bcc Na (space group Im-3m), hcp Os (space group P6_3/mmc) and O₂ molecules.", "Magnetism: antiferromagnetic, with no net moment. Spins are opposed in all of the Os–Os pairs at 3.82 Å and in none at 5.37 Å. The spins form alternating (110) layers, 2.2 Å apart. The pairs that O bridges at over 140° are Os–O–Os at 3.82 Å (155°), all opposed. The moments within atomic spheres, whose radii are about 0.4 of each atom's shortest bond and so grow with it, are Os ±0.76 μB.", "This is the lowest state found from 19 collinear starts. On the structure relaxed from parallel spins, rougher runs with fewer k-points give the states these energies in meV per Os, by the share of Os–Os pairs that are opposed: this order (all at 3.81 Å and none at 5.37 Å), −64; 5/6 at 3.81 Å and none at 5.37 Å (0.6 μB on Os), −12.9; 2/3 at 3.81 Å and none at 5.37 Å (0.5 μB on Os), −12.0; 2/3 at 3.81 Å and all at 5.37 Å (0.4 μB on Os), −0.5; no moments, 0. With each relaxed and with the full k-points, this state lies 62 meV per Os below the state without moments.", "Band gap (PBE): 0.13 eV, indirect, from a point near k = (0, 0.25, 0.25) to a point near k = (0.01, 0.46, 0.03). The least direct gap is 0.23 eV, at a point near k = (0.26, 0.03, 0.26). Here k is in the reciprocal axes of the conventional cell."]}, "run_times": {"this_calculation": ["PBE single point, 12 runs (20 atoms): from 6 s (90 k-points, light settings) to 18 s (392 k-points) on 4 vCPUs (AMD EPYC), summing to 2.1 min.", "PBE single point, 13 runs (spin-polarised): from 9 s (20 atoms, 200 k-points) to 24 s (40 atoms, 48 k-points, light settings) on 16 vCPUs, summing to 3.4 min.", "PBE relaxation, 4 runs (20 atoms): from 16 s (90 k-points, spin-polarised, 5 steps) to 27 s (200 k-points, spin-polarised, 6 steps) on 16 vCPUs, summing to 78 s.", "PBE single point (20 atoms, 90 k-points, spin-polarised, light settings): 10 s on 16 vCPUs (AMD EPYC).", "PBE single point with band energies, 4 runs (20 atoms, 200 k-points, spin-polarised): from 10 s (bands at 10 k-points) to 27 s (bands at 109 k-points) on 16 vCPUs (AMD EPYC), summing to 71 s.", "Together these used 1.7 vCPU-hours."]}}